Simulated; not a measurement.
{"formula": "VRh4Ga3", "space_group": "P4/mmm", "property": "Bader charges", "method": {"name": "r²SCAN, with Bader's analysis of the density", "program": "our DFT code", "known_error": "In our tests on over 100 crystals, our DFT code's and VASP's mean charges of an element differed by 0.01 e in the median, and by about 0.3 e at most, in perchlorates, where our DFT code's match a calculation with all the electrons."}, "notes": ["Sites are numbered by element in the order of the structure's list, and are given only where an element's atoms differ by 0.05 e or more.", "A Bader charge is not an oxidation state: in a salt it's usually smaller, and in an alloy it also counts how the atoms share the space.", "Our own script averages the atoms' charges, and gives any maximum of the density on a bond between two like atoms of a non-metal or metalloid to those atoms.", "Electrons between the atoms, as in an electride, count as an atom's unless the density has a maximum there.", "The remaining notes are on the crystal's structure and ground state.", "r²SCAN can give a metal moments that are too large, or that the real one lacks, and can choose the wrong order."], "values": {"mean_charges_e": {"V": 1.16, "Rh": -0.74, "Ga": 0.6}, "charges_of_unlike_sites_e": {"Ga1": 0.62, "Ga2": 0.53, "Ga3": 0.66}, "mean_basin_volumes_Å3": {"V": 9.7, "Rh": 16.6, "Ga": 11.0}}, "structure": {"cell": {"a": 4.24, "c": 6.073}, "sites": [["V", "1a", 0, 0, 0], ["Rh", "4i", 0, 0.5, 0.2558], ["Ga", "1b", 0, 0, 0.5], ["Ga", "1c", 0.5, 0.5, 0], ["Ga", "1d", 0.5, 0.5, 0.5]], "relaxed_in": "r²SCAN", "starting_structure": "a calculated one from the Alexandria database"}, "ground_state": {"method": "r²SCAN", "program": "our DFT code", "energy_above_hull_meV_per_atom": 10, "magnetic_order": "antiferromagnetic"}, "run_times": {"this_property": ["Our DFT code, r²SCAN single point with Bader charges (16 atoms, 400 k-points, spin-polarised): 31 s on 16 vCPUs (AMD EPYC)."]}}